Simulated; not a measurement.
{"formula": "RbGaBiH", "space_group": "P3m1", "property": "spin–orbit splittings at the band edges", "method": {"name": "r²SCAN with spin–orbit coupling", "program": "dft", "known_error": "In our tests on 11 semiconductors with no atom heavier than tellurium, r²SCAN's split-off energies were typically 5% under the measured ones (in Carrier and Wei, arXiv:cond-mat/0403409), while its gaps are usually too narrow, and its spin splittings have had only one test against measurement (Sakano et al., arXiv:1205.3005)."}, "notes": ["The bands, and so the gap, were made self-consistent with spin–orbit coupling, with no atom moved.", "The remaining notes are on the crystal's structure and ground state.", "Without spin–orbit coupling, the gap in r²SCAN+rVV10 of a compound of Pb, Bi or Po can be far wider than the real one, as it is in PbTe and Bi₂Te₃.", "With spin–orbit coupling a gap in r²SCAN+rVV10 is usually too narrow, so it needn't be nearer the real one than the gap without."], "values": {"r²SCAN_gap_without_the_coupling_eV": 0.14, "r²SCAN_gap_with_the_coupling_eV": 0.0}, "structure": {"cell": {"a": 4.494, "c": 6.188}, "sites": [["Rb", "1a", 0, 0, 0], ["Ga", "1b", "1/3", "2/3", 0.3976], ["Bi", "1c", "2/3", "1/3", 0.5541], ["H", "1b", "1/3", "2/3", 0.1344]], "relaxed_in": "r²SCAN+rVV10", "starting_structure": "a calculated one from the Alexandria database"}, "ground_state": {"method": "r²SCAN+rVV10", "program": "dft", "energy_above_hull_meV_per_atom": 0, "magnetic_order": "none"}, "notes_on_the_results": {"notes": ["With the coupling any gap is under 0.05 eV in this functional, so there are no band edges to tell of."]}, "run_times": {"this_property": ["r²SCAN single point, 2 runs (4 atoms): 5 s (100 k-points) and 7 s (450 k-points) on 4 vCPUs (Intel Xeon).", "r²SCAN single point with band energies, 2 runs (4 atoms, 240 k-points): 5 s (bands at 3 k-points) and 12 s (bands at 131 k-points) on 4 vCPUs (Intel Xeon).", "r²SCAN+SOC single point with band energies (4 atoms, 144 k-points, with a search for the band edges over many further k-points): 9 s on 16 vCPUs (Intel Xeon).", "Together these used 4.3 vCPU-minutes."]}}